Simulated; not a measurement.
{"formula": "HfTiO4", "space_group": "P-1", "property": "point defect", "of": {"defect": "Al on Ti's site"}, "method": {"name": "DD-RSH-CAM supercell at one k-point, with the atoms relaxed from where r²SCAN left them after a search in PBEsol, and corrected for its size, with r²SCAN's changes of energy in a larger supercell of 192 atoms", "program": "VASP 6.6.1, with our DFT code for the band gap and the permittivities, and pydefect 0.10.1 for the correction", "known_error": "Four deep acceptors' levels were 0.4 to 1.2 eV deeper than measured; those tests had no larger supercell and no relaxation in the hybrid."}, "notes": ["Charges from +1 to −1 were calculated, in a supercell of 96 atoms whose images lie 10.7 Å apart. There, at one mean-value k-point, away from Γ, VASP relaxed 23 defect structures with PBEsol, and then, with r²SCAN, the best at each charge that the defect held. A relaxation stops, often at its first step in the second functional, once it is predicted to gain under 4 meV more in the first or 8 meV in the second, and that gain is counted. One that runs out of steps may have up to 50 meV left. The size correction (after Kumagai and Oba) uses a static permittivity of 18 to 30 by axis.", "This Al has no valence electron left to give once the defect's charge is −1, so at +1 the further holes are on the host's atoms. Only the nearest neighbours are listed, so longer bonds may be left out.", "The remaining notes are on the crystal's structure and ground state.", "In a wide-gap oxide of Ti, V, Nb, Ta, Mo or W, the gap in r²SCAN is typically 0 to 15% below the measured edge of absorption, by our tests."], "values": {"host_band_gap_eV": 6.06, "stable_charges": [1, 0, -1], "transition_levels": [{"charges": "+1/0", "above_valence_band_eV": 1.66, "below_conduction_band_eV": 4.4}, {"charges": "0/-1", "above_valence_band_eV": 1.95, "below_conduction_band_eV": 4.11}], "capture_of_a_carrier": {"charge_before": 0, "captures": "electron", "zero_phonon_line_eV": 4.11, "relaxation_energy_eV": 1.56, "mean_phonon_energy_meV": 52, "huang_rhys_factor": 30.0, "classical_barrier_to_nonradiative_capture_eV": 1.04, "emission_peak_if_radiative_eV": 2.55, "emission_width_at_300_K_eV": 0.77}}, "structure": {"cell": {"a": 4.88, "b": 5.021, "c": 5.354, "alpha": 94.65, "beta": 92.22, "gamma": 94.22}, "sites": [["Hf", "2i", 0.0248, 0.2801, 0.2184], ["Ti", "2i", 0.473, 0.2427, 0.6911], ["O", "2i", 0.218, 0.0831, 0.8826], ["O", "2i", 0.2474, 0.5915, 0.0779], ["O", "2i", 0.2557, 0.524, 0.5628], ["O", "2i", 0.291, 0.0434, 0.3849]], "relaxed_in": "r²SCAN", "starting_structure": "an ordered model of a disordered alloy, made by putting other elements into a structure from the Materials Project or the Crystallography Open Database and relaxing it with the learned potential PET-OMat"}, "ground_state": {"method": "r²SCAN", "program": "our DFT code", "energy_above_hull_meV_per_atom": 16, "magnetic_order": "none"}, "notes_on_the_results": {"notes": ["VASP then relaxed the perfect cell and three of the defect's structures in DD-RSH-CAM, on the same lattice. The perfect cell's atoms moved by up to 0.05 Å, which gained 0.23 eV, and the defect's structures were given the same moves beforehand. The valence-band top is the perfect cell's highest level, moved by r²SCAN's step from its k-point to the true top. The gap of 6.06 eV is DD-RSH-CAM's by our DFT code on r²SCAN's structure, plus the 0.07 eV by which relaxing widened it at the cell's k-point. These values leave out spin–orbit coupling, which hardly changes the ground state's gap. DD-RSH-CAM's share of exact exchange falls from 100% at short range to 19% at long range, which is the inverse of the crystal's electronic permittivity, and is half way between at 0.3 Å. Where a band edge is made of d levels whose shell isn't full, DD-RSH-CAM's gap can be far too wide: by 1 to 3 eV in the monoxides from MnO to NiO (Liu et al., 2020, J. Phys.: Condens. Matter 32, 015502). In our tests it is 0.7 eV too wide in TiO₂, whose shell is empty, and in LiCoO₂, whose cobalt has no moment, it is 6.5 eV where HSE06 gives 4.2.", "With r²SCAN, VASP also relaxed the states that are stable or nearly so in a larger supercell, of 192 atoms whose images lie 13.5 Å apart, and corrected them likewise. That changed their energies by −0.02 eV at +1, −0.01 eV at 0 and +0.02 eV at −1. DD-RSH-CAM wasn't run in that cell, and its energies at those charges are given the same changes.", "As the Fermi level rises through the gap, the defect's charge goes from +1 to 0, then −1. (+1/0) lies 1.66 eV above the valence-band top and 4.40 eV below the conduction-band bottom. (0/−1) lies 1.95 eV above the valence-band top and 4.11 eV below the conduction-band bottom.", "Counting from the valence-band top, the study from r²SCAN's energies, in HSE06's gap of 4.9 eV, has (+1/0) at 1.00 eV; (0/−1) at 1.09 eV. That puts (+1/0) 3.92 eV and (0/−1) 3.83 eV below HSE06's conduction-band bottom.", "At a charge of −1, it has 6 O at 1.86 to 2.25 Å, where Ti had 6 O at 1.81 to 2.28 Å. At a charge of 0, with one unpaired electron and 83% of the atoms' spin on one O, it has 6 O at 1.87 to 1.99 Å, where Ti had 5 O at 1.81 to 1.97 Å, and lies 0.3 Å off the site. At a charge of +1, it has 6 O at 1.78 to 2.14 Å, where Ti had 5 O at 1.81 to 1.97 Å, and lies 0.4 Å off the site, and one O atom has moved 0.9 Å off its site, and two O have formed a bond of 1.47 Å.", "The defect's own relaxation in DD-RSH-CAM gained 0.08 eV at +1, 0.06 eV at 0 and 0.02 eV at −1.", "At a charge of 0 the defect can capture an electron from the conduction-band bottom, which frees 4.11 eV. The atoms then move, by 3.6 amu^½ Å in mass-weighted distance, and give 1.56 eV to phonons, so the emission peaks at 2.55 eV. Of that relaxation, 0.31 eV is the correction for the cell's size, mostly for the ions' polarisation beyond it. The motion and its forces are only those within the cell. By the forces that set off that motion, the phonons' mean energy is 52 meV, and so the Huang–Rhys factor is 30. That makes the band 0.67 eV wide at half its height in the cold, and 0.77 eV at 300 K. The two states' parabolas cross 1.0 eV up, which is the classical barrier to capture without light. Any error in DD-RSH-CAM's gap passes into these energies. Stiff modes rule the phonons' mean energy, so the Huang–Rhys factor is a lower bound. This hybrid's light wasn't checked against measurement."]}, "run_times": {"this_property": ["Our DFT code, r²SCAN DFPT permittivity and Born charges with their ground state (12 atoms, 80 k-points, further k-points of its own for the field's response): 7 s on 16 vCPUs (AMD EPYC).", "Our DFT code, RPA@r²SCAN dielectric matrix at one q-point with its ground state (12 atoms, 6 k-points, 1,169 empty bands, 150 eV screening cutoff): 23 s on 16 vCPUs (AMD EPYC).", "Our DFT code, DD-RSH-CAM single point (12 atoms, 48 k-points): 46 s on 16 vCPUs (AMD EPYC).", "Our DFT code, DD-RSH-CAM's screened stand-in single point with band energies (12 atoms, 48 k-points, bands at 8 k-points): 97 s on 16 vCPUs (AMD EPYC).", "Our DFT code, r²SCAN single point (12 atoms, 80 k-points): 9 s on 4 vCPUs (Intel Xeon 6975P-C).", "Our DFT code, HSE06 single point with band energies (12 atoms, 48 k-points, bands at 8 k-points): 93 s on 16 vCPUs (AMD EPYC).", "Our DFT code, r²SCAN single point with band energies (12 atoms, 160 k-points, bands at 4 k-points): 17 s on 4 vCPUs (Intel Xeon 6975P-C).", "Our DFT code, r²SCAN DFPT Γ-point phonons, permittivity and Born charges with their ground state (12 atoms, 80 k-points, further k-points of its own for the field's response): 1.7 min on 4 vCPUs (Intel Xeon Platinum 8488C).", "pydefect, finite-size charge corrections, 27 runs: 2 to 3 s each on 4 vCPUs, summing to 60 s.", "Its runs, timed or not, include those on the perfect crystal, and the semilocal search for the defect's structures."]}}